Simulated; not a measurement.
{"formula": "Ba3Cr2O8", "space_group": "Cc", "property": "Bader charges", "method": {"name": "r²SCAN+U (U = 1 eV on Cr), with Bader's analysis of the density", "program": "our DFT code", "known_error": "In our tests on over 100 crystals, our DFT code's and VASP's mean charges of an element differed by 0.01 e in the median, and by about 0.3 e at most, in perchlorates, where our DFT code's match a calculation with all the electrons."}, "notes": ["A Bader charge is not an oxidation state: in a salt it's usually smaller, and in an alloy it also counts how the atoms share the space.", "Our own script averages the atoms' charges, and gives any maximum of the density on a bond between two like atoms of a non-metal or metalloid to those atoms.", "The remaining notes are on the crystal's structure and ground state.", "r²SCAN+U can choose the wrong magnetic order, or give one to a crystal that really has none."], "structure": {"cell": {"a": 9.961, "b": 5.748, "c": 14.628, "beta": 103.05}, "sites": [["Ba", "4a", 0, 0.238, 0], ["Ba", "4a", 0.0916, 0.2512, 0.3088], ["Ba", "4a", 0.3861, 0.2512, 0.1911], ["Cr", "4a", 0.1922, 0.2483, 0.6102], ["Cr", "4a", 0.2854, 0.2507, 0.8897], ["O", "4a", 0.1112, 0.2495, 0.8461], ["O", "4a", 0.1285, 0.4928, 0.651], ["O", "4a", 0.1287, 0.0078, 0.6546], ["O", "4a", 0.138, 0.2288, 0.4929], ["O", "4a", 0.3084, 0.2674, 0.0071], ["O", "4a", 0.3548, 0.4875, 0.8473], ["O", "4a", 0.3555, 0.0099, 0.8516], ["O", "4a", 0.3666, 0.2523, 0.6494]], "relaxed_in": "r²SCAN+U (U = 1 eV on Cr)", "starting_structure": "a calculated one from the Materials Project"}, "values": {"mean_charges_e": {"Ba": 1.64, "Cr": 2.07, "O": -1.13}, "mean_basin_volumes_Å3": {"Ba": 22.9, "Cr": 7.5, "O": 15.0}}, "ground_state": {"method": "r²SCAN+U", "program": "our DFT code", "energy_above_hull_meV_per_atom": 0, "magnetic_order": "ferromagnetic"}, "notes_on_the_results": {"notes": ["The remaining notes are on the crystal's structure and ground state.", "The crystal's relaxation began in space group P1 with 26 atoms in the primitive cell, and ended within 0.03 Å of the higher symmetry of space group Cc.", "In our tests on oxides of tetravalent or pentavalent Cr, so narrow a gap in r²SCAN with a U was typically a quarter of HSE06's. So it may be several times too narrow, though the only one that we could set against measurement was too wide."]}, "run_times": {"this_property": ["Our DFT code, r²SCAN+U single point with Bader charges (26 atoms, 112 k-points, spin-polarised): 3.4 min on 16 vCPUs (AMD EPYC)."]}}